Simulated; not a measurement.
{"step": "N2H4* → NH2NH* + H*", "covered_by": "(EtCp)*, 3 in the cell, or 1.9 a nm²", "abbreviations": {"EtCp": "ethylcyclopentadienyl, C7H9"}, "face": "Ir(111)", "about": "Part of a network of reactions for the thermal atomic layer deposition of Ir on itself. The slab was cut from the crystal at rev-vdW-DF2's lattice (a = 3.859 Å), and is 11.1 Å thick, with its lowest 67% of atoms held. In rev-vdW-DF2's tests of this slab with Cl, CO and an adatom, a finer k-mesh than the energies' moved an energy of adsorption by up to 0.02 eV (1.0%), a wider cell (where the site was the same) by 0.05 eV (2.3%), and more held layers by 0.06 eV (2.9%), where the percentages are of those energies' mean size.", "method": "Plane-wave PAW DFT in our DFT code. rev-vdW-DF2 made the structures and vibrations, from starts that learned potentials proposed, and r²SCAN+rVV10, optB88-vdW and RPBE are single points on those structures. optB88-vdW is close kin to rev-vdW-DF2, so their agreement shows little. RPBE has no dispersion, so it binds large fragments too weakly, to the slab and to each other. A star marks what is adsorbed. Energies are electronic, with no zero-point energy unless they say so. PET-MAD ran with D3 dispersion. The slab is Ir150, with its lowest 100 atoms held, in a cell of 1.61 nm² by 30 Å, with a dipole correction. Its k-mesh is 2×2 shifted for structures and 3×3 shifted for energies, which are extrapolated from a Gaussian smearing of 0.2 eV. Each energy had a search for lower electronic states. rev-vdW-DF2's also tested for a magnet, and the other methods have spin only where it found one. In a bond or a structure the slab's atoms are marked (s) and the layer's (l), and z is from the slab's highest atom under the layer alone. Atoms count as bonded within 1.22 times the sum of their covalent radii plus 0.1 Å, and hollows of different stacking aren't told apart. Wavenumbers are with the slab held still, so by the reduced mass the stretch of a bond to one of its atoms is too low, by up to about half where that atom is much the lighter. The layer is held still too, so the stretch of a heavy atom's bond to one of its light atoms can be several times too low. The layer's copies are spectators, and whatever the equation names is added to them. Every structure has that same count, which stay whole on the slab but are arranged anew, and its energy is taken against the layer alone, as its own search arranged it, which needn't be the lowest way. What is added can squeeze the spectators into the rest of a small cell, which can cost more than on a wide face at this coverage. Only a metal atom that is added, bare or in a complex, may bond to spectators, and not if one of its ligands is their like. Any other bond to one counts as another species, and so as another step. Whether such a layer would form, or last at a process's temperature, isn't tested here. Each reactant and product is at its lowest found, in a cell of its own with the whole layer.", "the_layer_alone_in_rev-vdW-DF2": {"copies_by_their_bonds": {"C to 1 Ir (×5)": 3}}, "search": "The learned potential PET-MAD began 18 scans and 40 guesses with the bonds half made, tried tops in 64 further arrangements of the spectators, and refined the lowest. DFT tried 3 of its lowest paths, and a lower one may exist. Moves between sites, of the spectators too, are taken to be faster than the step.", "known_errors": ["Against 15 barriers of small molecules on Ru, Rh, Ir and NiAl, derived from measurements (three are those of functionals that match molecular beams, one of them RPBE), the mean absolute error was 0.41 eV (46% of the mean size) in rev-vdW-DF2, 0.50 (55%) in r²SCAN+rVV10, 0.35 (39%) in optB88-vdW and 0.16 (18%) in RPBE. On average rev-vdW-DF2 put the 7 from the gas 0.56 eV (77%) too low, the 5 splittings on the surface 0.29 eV (31%) too low and the 3 recombinations 0.28 eV (22%) too high. In rev-vdW-DF2, 29 differences between them of over 0.2 eV (0.87 on average) were 58% off, and 86% had the right sign. So rev-vdW-DF2 missed our pass mark (0.2 eV and 25%, with differences under 50% off and 85% right in sign). RPBE met it. Trends between faces are barely tested. No measured case had a halogen, a precursor or a large ligand, or was on Mo or a silicide.", "That check is of clean faces. Among spectators only two values were checked, water's binding among O on Ru and CO's barrier to burning among O on Rh (with 0.44 of a layer, against the measured 0.5), and the mean absolute error was 0.18 eV (20% of the mean size) in rev-vdW-DF2, 0.33 (37%) in r²SCAN+rVV10, 0.18 (21%) in optB88-vdW and 0.27 (30%) in RPBE. These are too few for a pass.", "A lower arrangement may exist. A fragment that is no step's reactant has seldom had such a start.", "Of 161 random states and tops on covered faces, a search twice as long from another seed found one lower by over 0.1 eV for 29 (18%), by 1.12 eV at most, and only a higher one for 25. It found one for 1 of the 2 that had none.", "In 14 random cases with no spin in the narrower cells, VASP's r²SCAN+rVV10 gave the saddles' heights over their two ends within 0.008 eV of this program's on average (1.0% of their mean size), and 0.04 eV at worst."], "outcome": "The top is a saddle that was converged on DFT's forces, with a negative curvature along its mode. DFT relaxations from its two sides gave the structures before and after it. Those could stop at 0.05 eV/Å, so either may be a shelf and no true minimum.", "top_above_the_reactants_eV": {"covered": {"rev-vdW-DF2": 0.75, "r²SCAN+rVV10": 0.75, "optB88-vdW": 0.84, "RPBE": 1.02, "range": "0.27 eV, 32% of their mean size (0.09 eV without RPBE)"}, "clean": {"rev-vdW-DF2": 0.69, "r²SCAN+rVV10": 0.74, "optB88-vdW": 0.71, "RPBE": 0.72}}, "top_above_the_free_molecule_eV": {"covered": {"rev-vdW-DF2": -0.56, "r²SCAN+rVV10": -0.74, "optB88-vdW": -0.5, "RPBE": 0.5, "range": "1.24 eV, 216% of their mean size (0.24 eV without RPBE)", "signs": "differ, but only by RPBE's"}, "clean": {"rev-vdW-DF2": -1.04, "r²SCAN+rVV10": -1.26, "optB88-vdW": -0.93, "RPBE": -0.02}}, "top_above_the_products_eV": {"covered": {"rev-vdW-DF2": 0.83, "r²SCAN+rVV10": 0.9, "optB88-vdW": 0.84, "RPBE": 1.27, "range": "0.44 eV, 46% of their mean size (0.07 eV without RPBE)"}, "clean": {"rev-vdW-DF2": 1.02, "r²SCAN+rVV10": 1.14, "optB88-vdW": 1.01, "RPBE": 0.96}}, "reaction_energy_eV": {"covered": {"rev-vdW-DF2": -0.08, "r²SCAN+rVV10": -0.16, "optB88-vdW": 0.0, "RPBE": -0.25, "range": "0.25 eV, 204% of their mean size (0.16 eV without RPBE)", "signs": "too near zero to tell"}, "clean": {"rev-vdW-DF2": -0.33, "r²SCAN+rVV10": -0.4, "optB88-vdW": -0.3, "RPBE": -0.24}}, "rise_of_the_top_from_the_clean_face_eV": {"rev-vdW-DF2": 0.48, "r²SCAN+rVV10": 0.51, "optB88-vdW": 0.44, "RPBE": 0.52, "range": "0.08 eV, 16% of their mean size (0.07 eV without RPBE)", "signs": "agree"}, "rates": {"about": "By transition-state theory, at kT/h over the highest in free energy of the top and the two sides, with no tunnelling, diffusion or count of equivalent paths. Where two fragments meet, a constant is per site, and is to be multiplied by both coverages. The adsorbate's atoms vibrate harmonically on a rigid slab, with imaginary modes and those under 50 cm⁻¹ raised to that, which understates the entropy of what is loosely bound. They leave out the layer's own vibrations and the entropy of its arrangements.", "°C": [200, 300, 400], "forward": {"rev-vdW-DF2_zero_point_change_to_the_top_eV": -0.19, "rev-vdW-DF2_prefactor_over_the_top_at_300_°C_per_s": "4.3e+11", "log10_rate_constant_per_s": {"rev-vdW-DF2": [5.7, 6.8, 7.5], "r²SCAN+rVV10": [5.7, 6.8, 7.5], "optB88-vdW": [4.7, 5.9, 6.8], "RPBE": [2.8, 4.4, 5.5], "range": [2.9, 2.4, 2.0], "range_without_RPBE": [1.0, 0.9, 0.7]}}, "backward": {"rev-vdW-DF2_zero_point_change_to_the_top_eV": -0.07, "rev-vdW-DF2_prefactor_over_the_top_at_300_°C_per_s": "9.5e+12", "log10_rate_constant_per_s": {"rev-vdW-DF2": [4.9, 6.3, 7.3], "r²SCAN+rVV10": [4.1, 5.7, 6.8], "optB88-vdW": [4.8, 6.2, 7.3], "RPBE": [0.1, 2.4, 4.0], "range": [4.8, 3.9, 3.3], "range_without_RPBE": [0.8, 0.6, 0.5]}}, "from_the_gas": {"about": "Of an ideal gas that is trapped at every collision, and then either leaves or takes this step, on 15 sites a nm². It assumes a free way to where the path begins, which may be a ready hole in the layer, so the real chance may be orders of magnitude lower.", "collisions_per_site_and_s_at_10_Pa": [14000.0, 13000.0, 12000.0], "log10_chance_per_collision_if_the_way_in_is_free": {"rev-vdW-DF2": [0.0, 0.0, -0.1], "r²SCAN+rVV10": [0.0, 0.0, 0.0], "optB88-vdW": [0.0, -0.1, -0.3], "RPBE": [-8.9, -8.1, -7.5], "range": [8.9, 8.1, 7.5], "range_without_RPBE": [0.0, 0.1, 0.3]}}}, "in_rev-vdW-DF2": {"apart": {"N2H4*": "N to 1 Ir", "H*": "H to 1 Ir", "NH2NH*": "N to 2 Ir; N to 1 Ir"}, "along_the_path": {"before": {"eV_against_the_top_on_the_structures_mesh": -0.52, "parting_N1–H3_Å": 1.03, "bonded": "N to 1 Ir (×2)"}, "top": {"eV_against_the_top_on_the_structures_mesh": 0.0, "parting_N1–H3_Å": 1.43, "bonded": "N to 1 Ir (×2); H to 1 Ir"}, "after": {"eV_against_the_top_on_the_structures_mesh": -0.72, "parting_N1–H3_Å": 2.83, "bonded": "N to 1 Ir (×2); H to 1 Ir"}}, "at_the_top": {"bonds_to_the_slab_Å": {"N1–Ir(s)": [2.13], "H3–Ir(s)": [1.78], "N4–Ir(s)": [2.14]}, "own_bonds_Å": {"N1–H2": 1.03, "N1–N4": 1.45, "N4–H5": 1.03, "N4–H6": 1.03}, "bader_charge_e": 0.01, "bader_charges_e": {"N1": -0.63, "H2": 0.34, "H3": 0.18, "N4": -0.66, "H5": 0.39, "H6": 0.38}, "work_function_eV": {"the_layer_alone": 3.85, "with_it": 3.56}, "wavenumbers_cm-1": "1130i 174 212 319 378 487 613 666 876 931 1041 1168 1191 1270 1525 3238 3260 3356", "to_the_nearest_spectators_Å": ["H3–H(l) 2.42", "H2–H(l) 2.50", "H5–H(l) 2.55"], "structure_Å": "N1 0.00 0.00 1.80; H2 -0.04 -0.62 2.63; H3 1.07 0.83 1.35; N4 -1.04 1.01 1.86; H5 -1.93 0.62 2.22; H6 -0.74 1.81 2.43; Ir(s) 0.02 -0.79 -0.17; Ir(s) 1.42 1.57 -0.22; Ir(s) -1.36 1.56 -0.18; H(l) 2.97 0.09 2.65; H(l) -0.08 -3.09 2.32; H(l) -4.08 -0.73 2.37"}}, "notes": ["Some of the clean face's values are from a cell of another width."], "doubts": ["The barrier to getting through the layer from the gas has no estimate here, and may be what limits this step."], "run_times": ["a search for a fragment's layers with the learned potential PET-MAD (262 atoms): 4,219 s on 16 vCPUs (AMD EPYC).", "anneals by molecular dynamics, and relaxations with a learned potential, and not DFT (198 atoms): 129 s on one shared H100.", "relaxations with a learned potential, and not DFT (198 atoms): 2 s on one shared H100.", "rev-vdW-DF2 relaxation of a slab in our DFT code, 4 runs (198 atoms): 288 to 540 s each on 16 vCPUs (AMD EPYC).", "a run of our DFT code that needed more memory, 2 runs (198 atoms): 354 to 375 s each on 16 vCPUs (AMD EPYC).", "rev-vdW-DF2 single point on a slab in our DFT code, with a search for lower electronic states, 3 runs (198 to 204 atoms): 757 to 1,034 s each on 32 vCPUs (AMD EPYC).", "a search for a fragment's poses with the learned potential PET-MAD (156 atoms): 227 s on 16 vCPUs (AMD EPYC).", "a search for a step's saddles with the learned potential PET-MAD, 2 runs (156 to 204 atoms): 801 to 3,370 s each on 16 vCPUs (AMD EPYC, Intel Xeon).", "a search for a fragment's poses among spectators with the learned potential PET-MAD (204 atoms): 1,045 s on 16 vCPUs (AMD EPYC).", "rev-vdW-DF2 search for a saddle and its ends in our DFT code, with the learned potential PET-MAD choosing the steps (204 atoms): 3,340 s on 16 vCPUs (AMD EPYC).", "r²SCAN+rVV10 single point on a slab in our DFT code, with a search for lower electronic states (198 atoms): 1,107 s on 16 vCPUs (AMD EPYC).", "optB88-vdW single point on a slab in our DFT code, with a search for lower electronic states (198 atoms): 340 s on 16 vCPUs (AMD EPYC).", "RPBE single point on a slab in our DFT code, with a search for lower electronic states (198 atoms): 311 s on 16 vCPUs (AMD EPYC).", "rev-vdW-DF2 single point on a slab in our DFT code, with a search for lower electronic states (198 atoms): 130 s on 16 vCPUs (AMD EPYC).", "r²SCAN+rVV10 single point on a slab in our DFT code, with a search for lower electronic states (204 atoms): 495 s on 32 vCPUs (AMD EPYC).", "optB88-vdW single point on a slab in our DFT code, with a search for lower electronic states (204 atoms): 173 s on 32 vCPUs (Intel Xeon).", "RPBE single point on a slab in our DFT code, with a search for lower electronic states (204 atoms): 143 s on 32 vCPUs (AMD EPYC).", "rev-vdW-DF2 force constants of an adsorbate by finite differences in our DFT code (204 atoms): 2,703 s on 16 vCPUs (AMD EPYC)."]}